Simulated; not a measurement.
{"step": "TiCl2* → TiCl* + Cl*", "face": "γ-TiAl(110)", "about": "Part of a network of reactions for the thermal atomic layer deposition of TiAl on itself. The slab was cut from the crystal at rev-vdW-DF2's lattice (a = 2.808, c = 4.064 Å), and is 8.4 Å thick, with its lowest 57% of atoms held and Al outermost. Its indices are those of the usual four-atom cell, whose a is √2 times that one. In rev-vdW-DF2 it had the lowest surface energy, by only 1 to 3%, of 8 endings of 5 low-index faces that aren't polar, each in its smallest cell, at chemical potentials midway between those of the film's equilibria with its two neighbouring solids. In rev-vdW-DF2's tests of this slab with Cl, CO and an adatom, a finer k-mesh than the energies' moved an energy of adsorption by up to 0.02 eV (1.3%), a wider cell (where the site was the same) by 0.02 eV (1.4%), and more held layers by 0.09 eV (6.0%), where the percentages are of those energies' mean size. The film is taken to be this form of the crystal, though it may grow in another, or be amorphous. The clean slab has no moment in rev-vdW-DF2, but r²SCAN+rVV10 has a magnetic state that is 5 meV an atom lower, which isn't used.", "method": "Plane-wave PAW DFT in our DFT code. rev-vdW-DF2 made the structures and vibrations, from starts that learned potentials proposed, and r²SCAN+rVV10, optB88-vdW and RPBE are single points on those structures. optB88-vdW is close kin to rev-vdW-DF2, so their agreement shows little, and RPBE has no dispersion, so it binds large fragments too weakly. A star marks what is adsorbed. Each fragment is alone in its cell on a clean face, where a film that grows is crowded and rough. Energies are electronic, with no zero-point energy unless they say so. The slab is Al48Ti36, with its lowest 48 atoms held, in a cell of 1.37 nm² by 25 Å, with a dipole correction. Its k-mesh is 2×2 shifted for structures and 3×3 for energies, which are extrapolated from a Gaussian smearing of 0.2 eV. Each energy had a search for lower electronic states. rev-vdW-DF2's also tested for a magnet, and the other methods have spin only where it found one. Wavenumbers are with the slab held still, so by the reduced mass the stretch of a bond to one of its atoms is too low, by up to about half where that atom is much the lighter. Reactants and products are each at their lowest found, and apart, from runs that aren't among those timed here. Atoms count as bonded within 1.22 times the sum of their covalent radii plus 0.1 Å, and hollows of different stacking aren't told apart.", "search": "The learned potential PET-MAD began 18 scans and 40 guesses with the bonds half made, and refined the lowest, which it also tried at 24 other places. Another learned potential climbed from 32 copies of the lowest tops. DFT tried 4 of the lowest paths, and a lower one may exist. Moves between sites and conformers are taken to be faster than the step. One calculator jumped between all these structures, which is the likely cause of any warning on its trajectory's energy.", "known_errors": ["Against 15 barriers of small molecules on Ru, Rh, Ir and NiAl, derived from measurements (three are those of functionals that match molecular beams, one of them RPBE), the mean absolute error was 0.41 eV (46% of the mean size) in rev-vdW-DF2, 0.50 (55%) in r²SCAN+rVV10, 0.35 (39%) in optB88-vdW and 0.16 (18%) in RPBE. On average rev-vdW-DF2 put the 7 from the gas 0.56 eV (77%) too low, the 5 splittings on the surface 0.29 eV (31%) too low and the 3 recombinations 0.28 eV (22%) too high. In rev-vdW-DF2, 29 differences between them of over 0.2 eV (0.87 on average) were 58% off, and 86% had the right sign. So rev-vdW-DF2 missed our pass mark (0.2 eV and 25%, with differences under 50% off and 85% right in sign). RPBE met it. Trends between faces are barely tested. No measured case had a halogen, a precursor or a large ligand, or was on Mo or a silicide.", "In all 26 whole reactions that were checked against tabulated enthalpies (of metal halides, carbonyls and RuO₄), all four methods put the way from the gaseous precursor to the film too far uphill, by a mean 1.6 to 1.9 eV a molecule (47% to 57% of the mean size). Their spread doesn't show this error, and how it's shared among the steps is unknown.", "A random 162 steps were searched again on PET-MAD alone, about three times as hard and from another seed. In rev-vdW-DF2 its top was over 0.1 eV lower (about 14% of a typical barrier) in 24, and that much higher in 11. Only 10 of the lower ones were converged saddles that lead to the products, and those were at most 0.5 eV lower.", "As a test of the program alone, VASP made r²SCAN+rVV10 single points on the same structures for 1099 steps of smaller fragments without spin. Its barriers differed from our DFT code's by a mean 0.004 eV (0.6% of their mean size), and by at most 0.03."], "outcome": "The top is a saddle that was converged on DFT's forces, with a negative curvature along its mode. DFT relaxations from its two sides gave the structures before and after it. Those could stop at 0.05 eV/Å, so either may be a shelf and no true minimum.", "top_above_the_reactants_eV": {"rev-vdW-DF2": 0.88, "r²SCAN+rVV10": 1.02, "optB88-vdW": 0.87, "RPBE": 0.88, "range": "0.15 eV, 16% of their mean size (0.15 eV without RPBE)"}, "reaction_energy_eV": {"rev-vdW-DF2": 0.8, "r²SCAN+rVV10": 0.91, "optB88-vdW": 0.79, "RPBE": 0.68, "range": "0.23 eV, 29% of their mean size (0.12 eV without RPBE)", "signs": "agree"}, "rates": {"about": "By transition-state theory, at kT/h over the highest in free energy of the top and the two sides, with no tunnelling, diffusion or count of equivalent paths. Where two fragments meet, a constant is per site, and is to be multiplied by both coverages. The adsorbate's atoms vibrate harmonically on a rigid slab, with imaginary modes and those under 50 cm⁻¹ raised to that, which understates the entropy of what is loosely bound.", "°C": [200, 300, 400], "forward": {"rev-vdW-DF2_zero_point_change_to_the_top_eV": -0.01, "rev-vdW-DF2_prefactor_over_the_top_at_300_°C_per_s": "3.1e+12", "log10_rate_constant_per_s": {"rev-vdW-DF2": [3.3, 4.9, 6.0], "r²SCAN+rVV10": [1.7, 3.6, 4.9], "optB88-vdW": [3.3, 5.0, 6.1], "RPBE": [3.2, 4.8, 6.0], "range": [1.6, 1.4, 1.2], "range_without_RPBE": [1.6, 1.4, 1.2]}}, "backward": {"rev-vdW-DF2_zero_point_change_to_the_top_eV": -0.01, "rev-vdW-DF2_prefactor_over_the_top_at_300_°C_per_s": "1.0e+12", "log10_rate_constant_per_s": {"rev-vdW-DF2": [11.2, 11.4, 11.5], "r²SCAN+rVV10": [10.8, 11.1, 11.2], "optB88-vdW": [11.2, 11.3, 11.4], "RPBE": [9.9, 10.3, 10.6], "range": [1.3, 1.1, 0.9], "range_without_RPBE": [0.4, 0.3, 0.3]}}}, "in_rev-vdW-DF2": {"apart": {"TiCl2*": "Ti to 4 Al and 1 Ti; Cl to 1 Al (×2)", "TiCl*": "Ti to 4 Al and 1 Ti", "Cl*": "Cl to 2 Al"}, "along_the_path": {"before": {"eV_against_the_top_on_the_structures_mesh": -0.59, "parting_Ti1–Cl3_Å": 2.41, "bonded": "Ti to 4 Al and 1 Ti; Cl to 1 Al (×2)"}, "top": {"eV_against_the_top_on_the_structures_mesh": 0.0, "parting_Ti1–Cl3_Å": 3.34, "bonded": "Ti to 4 Al and 1 Ti; Cl to 1 Al; Cl to 2 Al"}, "after": {"eV_against_the_top_on_the_structures_mesh": -0.01, "parting_Ti1–Cl3_Å": 3.68, "bonded": "Ti to 4 Al and 1 Ti; Cl to 1 Al; Cl to 2 Al"}}, "at_the_top": {"bonds_to_the_slab_Å": {"Ti1–Ti(s)": [2.49], "Ti1–Al(s)": [2.79, 2.79, 2.79, 2.8], "Cl2–Al(s)": [2.45], "Cl3–Al(s)": [2.38, 2.56]}, "own_bonds_Å": {"Ti1–Cl2": 2.39}, "bader_charge_e": -0.85, "bader_charges_e": {"Ti1": 0.78, "Cl2": -0.77, "Cl3": -0.86}, "work_function_eV": {"clean": 4.29, "with_it": 4.44}, "d_band_centre_of_the_bonded_atoms_when_clean_eV": 1.13, "moment_of_the_cell_μB": 0.7, "largest_move_of_a_slab_atom_Å": 0.18, "wavenumbers_cm-1": "60i 58 73 102 126 155 192 209 316", "structure_Å": "Ti1 0.00 0.00 1.15; Cl2 -1.60 1.17 2.49; Cl3 1.90 2.61 2.01; Ti(s) -0.11 0.06 -1.34; Al(s) 2.17 -1.35 0.05; Al(s) -2.12 -1.40 0.01; Al(s) 2.17 1.35 0.01; Al(s) -2.14 1.46 0.11; Al(s) 2.06 4.23 0.04"}}, "doubts": ["Some of these results are doubtful; see the notes after them."], "notes_on_the_results": {"doubts": ["TiCl2* has a moment, but r²SCAN+rVV10 would make the whole slab a magnet. So that method ran without spin, and its energy includes rev-vdW-DF2's change with spin, of -0.02 eV.", "TiCl2* has a moment in RPBE that differs from rev-vdW-DF2's by over 2 μB, so that energy may include the slab's own magnetism.", "TiCl* has a moment, but r²SCAN+rVV10 would make the whole slab a magnet. So that method ran without spin, and its energy includes rev-vdW-DF2's change with spin, of -0.03 eV.", "The top has a moment, but r²SCAN+rVV10 would make the whole slab a magnet. So that method ran without spin, and its energy includes rev-vdW-DF2's change with spin, of -0.06 eV.", "The top has a moment in RPBE that differs from rev-vdW-DF2's by over 2 μB, so that energy may include the slab's own magnetism."]}, "run_times": ["a search for a fragment's poses with the learned potential PET-MAD (87 atoms): 450 s on 16 vCPUs (Intel Xeon).", "a search for a step's saddles with the learned potential PET-MAD (87 atoms): 510 s on 16 vCPUs (AMD EPYC).", "rev-vdW-DF2 search for a saddle and its ends in our DFT code, with the learned potential PET-MAD choosing the steps, 2 runs (87 atoms): 972 to 1,347 s each on 16 vCPUs (AMD EPYC, Intel Xeon).", "rev-vdW-DF2 relaxation of a slab in our DFT code (84 atoms): 24 s on 16 vCPUs (AMD EPYC).", "rev-vdW-DF2 single point on a slab in our DFT code, with a search for lower electronic states, 4 runs (84 to 87 atoms): 22 to 260 s each on 16 vCPUs (AMD EPYC).", "r²SCAN+rVV10 single point on a slab in our DFT code, with a search for lower electronic states, 2 runs (84 to 87 atoms): 85 to 133 s each on 16 vCPUs (AMD EPYC).", "optB88-vdW single point on a slab in our DFT code, with a search for lower electronic states, 2 runs (84 to 87 atoms): 35 to 569 s each on 16 vCPUs (AMD EPYC, Intel Xeon).", "RPBE single point on a slab in our DFT code, with a search for lower electronic states, 2 runs (84 to 87 atoms): 26 to 1,281 s each on 16 vCPUs (AMD EPYC, Intel Xeon).", "searches for saddles and their ends with a learned potential, and not DFT (87 atoms): 26 s on one shared H100.", "rev-vdW-DF2 force constants of an adsorbate by finite differences in our DFT code (87 atoms): 402 s on 16 vCPUs (AMD EPYC)."]}